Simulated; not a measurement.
{"formula": "Li4ScSbO6", "space_group": "C2", "property": "refractive index and optical absorption", "method": {"name": "r²SCAN by independent particles, moved to HSE06's gap, without excitons, local fields, phonons or spin–orbit coupling", "program": "dft", "known_error": "In our tests on 54 crystals with direct gaps over 1.2 eV, it missed the refractive index measured below the gap by 3% on average, while Abbe numbers were about a quarter too high, and absorption near the edge was often only half the measured."}, "notes": ["If p, d or f levels of Sb form a band edge, spin–orbit coupling mixes them, which can brighten a weak or forbidden transition, though not one that parity forbids.", "The remaining notes are on the crystal's structure and ground state.", "The gap in r²SCAN is typically 20 to 30% too narrow, by our tests."], "structure": {"cell": {"a": 5.264, "b": 9.088, "c": 5.191, "beta": 110.01}, "sites": [["Li", "2a", 0, 0, 0], ["Li", "2a", 0, 0.3165, 0], ["Li", "2a", 0, 0.6467, 0], ["Li", "2b", 0, 0.1562, 0.5], ["Sc", "2b", 0, 0.8233, 0.5], ["Sb", "2b", 0, 0.4889, 0.5], ["O", "4c", 0.2255, 0.6484, 0.7364], ["O", "4c", 0.2349, 0.4849, 0.2705], ["O", "4c", 0.2422, 0.3361, 0.7334]], "relaxed_in": "r²SCAN", "starting_structure": "a calculated one from the Open Quantum Materials Database"}, "values": {"refractive_index_at_long_wavelengths": 1.83, "electronic_permittivity": 3.34, "refractive_index_at_589_nm": 1.85, "refractive_index_at_589_nm_by_polarisation": {"perpendicular to the ab plane": 1.82, "along b": 1.87, "along a": 1.87}, "birefringence_at_long_wavelengths": 0.047, "birefringence_at_589_nm": 0.051, "abbe_number": 46, "onset_of_direct_absorption_at_1_per_μm_eV": 5.76, "onset_above_band_gap_eV": 0.2, "onset_of_direct_absorption_at_10_per_μm_eV": 6.2, "direct_absorption_at_589_nm_per_μm": 0, "efficiency_of_an_ideal_solar_cell_0.5_μm_thick_by_direct_absorption_percent": 0.0}, "ground_state": {"method": "r²SCAN", "program": "dft", "energy_above_hull_meV_per_atom": 8, "magnetic_order": "none"}, "notes_on_the_results": {"notes": ["Every transition is moved up by 1.08 eV, which makes the least direct gap 5.73 eV, as in HSE06. The band gap in HSE06 is 5.56 eV, and without phonons nothing is absorbed between the two.", "The transition across r²SCAN's least direct gap, at Γ, is weak: its Kane energy 2|p|²/m is 0.67 eV, as a mean over polarisations. The first transition at that point whose mean Kane energy is 1 eV or more lies 0.04 eV higher.", "The polarisations' onsets lie close together: their spread, from where one reaches 1 per μm to where all do, is 0.05 eV.", "Up to 13 eV, the mean ε₂, smoothed by 0.1 eV, has peaks of 2.2 at 6.7 eV, 3.3 at 7.7 eV and 7.0 at 10.1 eV.", "The onsets share the error of HSE06's gap. In our tests on crystals other than halides to which it gave 4 to 6 eV, HSE06 missed 14 measured band gaps by 0.4 eV on average, nearly always too narrow, and 28 edges of absorption by as much, either way."]}, "run_times": {"this_property": ["HSE06 single point with band energies (12 atoms, 40 k-points, bands at 2 k-points): 8 s on 16 vCPUs (AMD EPYC).", "r²SCAN single point with independent-particle optics (12 atoms, 135 k-points, 72 bands, k·p interpolation between the k-points): 61 s on 4 vCPUs (Intel Xeon).", "r²SCAN single point with independent-particle optics (12 atoms, 135 k-points, 1 k-point for the optics, 26 empty bands): 28 s on 4 vCPUs (Intel Xeon).", "Together these used 8.1 vCPU-minutes."]}}